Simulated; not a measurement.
{"series": "on α-cristobalite SiO₂(101) with 4.9 single silanols per nm²: first NiL₂ binds at O–H and loses L as HL; and in this step HCOOH replaces the grafted group's L with O₂CH, releasing HL", "what_changes": "the ligand L", "about": "These values are gathered from the members' own records, and the series may have further members that aren't given here. A pair of members is compared in the methods that have both. The methods disagree on it if two put it in opposite orders, each by more than any stated margin, and it's otherwise too close to tell if one is within that margin. Signs are counted likewise. A percentage is null where the mean size is within the margin. Agreement between methods doesn't show that they're right.", "quantities": [{"quantity": "the barrier from the lowest earlier minimum on the surface to the saddle, in eV", "methods_and_checks": ["Plane-wave PAW DFT on slabs in the DFT code, with no zero-point terms. A learned potential proposed the structures, r²SCAN+rVV10 converged them, and any other method is a single point on those. This sort of step missed our check against measurements. Against 4 measured apparent activation energies, of silanes with silica's OH and of water with Al–CH₃, with zero-point terms added, r²SCAN+rVV10 was off by 0.27 eV on average (31% of their mean size), and too low in 2. On the same structures the error was 0.26 eV (30%) in HSE06-D3(BJ), 0.28 eV (33%) in rev-vdW-DF2, 0.48 eV (56%) in RPBE. Of 5 differences over 0.3 eV between those cases, r²SCAN+rVV10 had the right sign in 3, and was off by 0.45 eV (55%) on average. One reference was measured in supercritical CO₂, and one is our slope through two measured rates. No barrier of a metal precursor, or on a nitride, was checked. As a rough test of energies, one molecule's ligand exchanges in r²SCAN+rVV10 released this share of a whole cycle's measured heat, which includes the film's condensation: 72% for Al₂O₃. RPBE has no dispersion term, so can put a state that dispersion binds, as it does a large adsorbed molecule, far too high. The methods' agreement is therefore also counted without it."], "members": [{"member": "Cp", "note": "Its own record lists a doubt. Its largest rise ends at a product far above its lowest.", "r²SCAN+rVV10": 0.97, "HSE06-D3(BJ)": 1.29, "rev-vdW-DF2": 0.61, "RPBE": 0.86, "ωB97M-V": 1.45}, {"member": "acac", "note": "Its own record lists a doubt.", "r²SCAN+rVV10": 1.03, "HSE06-D3(BJ)": 0.99, "rev-vdW-DF2": 1.07, "RPBE": 1.18, "ωB97M-V": 0.87}, {"member": "iPr-amd", "note": "No saddle was found, and the barrier is unknown."}], "agreement": {"margin": 0.03, "all methods but RPBE": {"on_each_member's_sign": {"agree": 2, "disagree": 0}, "on_each_pair's_order": {"agree": 0, "disagree": 1}}, "all methods": {"on_each_member's_sign": {"agree": 2, "disagree": 0}, "on_each_pair's_order": {"agree": 0, "disagree": 1}}, "HSE06-D3(BJ) against r²SCAN+rVV10": {"on_each_member's_sign": {"agree": 2, "disagree": 0}, "on_each_pair's_order": {"agree": 0, "disagree": 1}, "mean_difference": 0.14, "mean_absolute_difference_as_percent_of_the_mean_size": 18.0, "mean_absolute_difference_in_changes_between_members_as_percent_of_their_mean_size": 600.0}, "rev-vdW-DF2 against r²SCAN+rVV10": {"on_each_member's_sign": {"agree": 2, "disagree": 0}, "on_each_pair's_order": {"agree": 1, "disagree": 0}, "mean_difference": -0.16, "mean_absolute_difference_as_percent_of_the_mean_size": 20.0, "mean_absolute_difference_in_changes_between_members_as_percent_of_their_mean_size": 666.7}, "ωB97M-V against r²SCAN+rVV10": {"on_each_member's_sign": {"agree": 2, "disagree": 0}, "on_each_pair's_order": {"agree": 0, "disagree": 1}, "mean_difference": 0.16, "mean_absolute_difference_as_percent_of_the_mean_size": 32.0, "mean_absolute_difference_in_changes_between_members_as_percent_of_their_mean_size": 1066.7}, "RPBE against r²SCAN+rVV10": {"on_each_member's_sign": {"agree": 2, "disagree": 0}, "on_each_pair's_order": {"agree": 1, "disagree": 0}, "mean_difference": 0.02, "mean_absolute_difference_as_percent_of_the_mean_size": 13.0, "mean_absolute_difference_in_changes_between_members_as_percent_of_their_mean_size": 433.3}}}, {"quantity": "the largest rise on the whole way from the reactants to the products, any desorption included, in eV", "methods_and_checks": ["Plane-wave PAW DFT on slabs in the DFT code, with no zero-point terms. A learned potential proposed the structures, r²SCAN+rVV10 converged them, and any other method is a single point on those. This sort of step missed our check against measurements. Against 4 measured apparent activation energies, of silanes with silica's OH and of water with Al–CH₃, with zero-point terms added, r²SCAN+rVV10 was off by 0.27 eV on average (31% of their mean size), and too low in 2. On the same structures the error was 0.26 eV (30%) in HSE06-D3(BJ), 0.28 eV (33%) in rev-vdW-DF2, 0.48 eV (56%) in RPBE. Of 5 differences over 0.3 eV between those cases, r²SCAN+rVV10 had the right sign in 3, and was off by 0.45 eV (55%) on average. One reference was measured in supercritical CO₂, and one is our slope through two measured rates. No barrier of a metal precursor, or on a nitride, was checked. As a rough test of energies, one molecule's ligand exchanges in r²SCAN+rVV10 released this share of a whole cycle's measured heat, which includes the film's condensation: 72% for Al₂O₃. RPBE has no dispersion term, so can put a state that dispersion binds, as it does a large adsorbed molecule, far too high. The methods' agreement is therefore also counted without it."], "members": [{"member": "Cp", "note": "Its own record lists a doubt. Its largest rise ends at a product far above its lowest.", "r²SCAN+rVV10": 1.73, "HSE06-D3(BJ)": 1.52, "rev-vdW-DF2": 2.0, "RPBE": 0.86, "ωB97M-V": 1.56}, {"member": "acac", "note": "Its own record lists a doubt.", "r²SCAN+rVV10": 2.07, "HSE06-D3(BJ)": 1.94, "rev-vdW-DF2": 1.83, "RPBE": 1.18, "ωB97M-V": 1.95}, {"member": "iPr-amd", "note": "No saddle was found, and the barrier is unknown."}], "agreement": {"margin": 0.03, "all methods but RPBE": {"on_each_member's_sign": {"agree": 2, "disagree": 0}, "on_each_pair's_order": {"agree": 0, "disagree": 1}}, "all methods": {"on_each_member's_sign": {"agree": 2, "disagree": 0}, "on_each_pair's_order": {"agree": 0, "disagree": 1}}, "HSE06-D3(BJ) against r²SCAN+rVV10": {"on_each_member's_sign": {"agree": 2, "disagree": 0}, "on_each_pair's_order": {"agree": 1, "disagree": 0}, "mean_difference": -0.17, "mean_absolute_difference_as_percent_of_the_mean_size": 8.9, "mean_absolute_difference_in_changes_between_members_as_percent_of_their_mean_size": 23.5}, "rev-vdW-DF2 against r²SCAN+rVV10": {"on_each_member's_sign": {"agree": 2, "disagree": 0}, "on_each_pair's_order": {"agree": 0, "disagree": 1}, "mean_difference": 0.015, "mean_absolute_difference_as_percent_of_the_mean_size": 13.4, "mean_absolute_difference_in_changes_between_members_as_percent_of_their_mean_size": 150.0}, "ωB97M-V against r²SCAN+rVV10": {"on_each_member's_sign": {"agree": 2, "disagree": 0}, "on_each_pair's_order": {"agree": 1, "disagree": 0}, "mean_difference": -0.145, "mean_absolute_difference_as_percent_of_the_mean_size": 7.6, "mean_absolute_difference_in_changes_between_members_as_percent_of_their_mean_size": 14.7}, "RPBE against r²SCAN+rVV10": {"on_each_member's_sign": {"agree": 2, "disagree": 0}, "on_each_pair's_order": {"agree": 1, "disagree": 0}, "mean_difference": -0.88, "mean_absolute_difference_as_percent_of_the_mean_size": 46.3, "mean_absolute_difference_in_changes_between_members_as_percent_of_their_mean_size": 5.9}}}, {"quantity": "the saddle's energy from the gas, in eV", "methods_and_checks": ["Plane-wave PAW DFT on slabs in the DFT code, with no zero-point terms. A learned potential proposed the structures, r²SCAN+rVV10 converged them, and any other method is a single point on those. This sort of step missed our check against measurements. Against 4 measured apparent activation energies, of silanes with silica's OH and of water with Al–CH₃, with zero-point terms added, r²SCAN+rVV10 was off by 0.27 eV on average (31% of their mean size), and too low in 2. On the same structures the error was 0.26 eV (30%) in HSE06-D3(BJ), 0.28 eV (33%) in rev-vdW-DF2, 0.48 eV (56%) in RPBE. Of 5 differences over 0.3 eV between those cases, r²SCAN+rVV10 had the right sign in 3, and was off by 0.45 eV (55%) on average. One reference was measured in supercritical CO₂, and one is our slope through two measured rates. No barrier of a metal precursor, or on a nitride, was checked. As a rough test of energies, one molecule's ligand exchanges in r²SCAN+rVV10 released this share of a whole cycle's measured heat, which includes the film's condensation: 72% for Al₂O₃. RPBE has no dispersion term, so can put a state that dispersion binds, as it does a large adsorbed molecule, far too high. The methods' agreement is therefore also counted without it."], "members": [{"member": "Cp", "note": "Its own record lists a doubt. Its largest rise ends at a product far above its lowest.", "r²SCAN+rVV10": 0.04, "HSE06-D3(BJ)": 0.46, "rev-vdW-DF2": -0.1, "RPBE": 0.8, "ωB97M-V": 0.54}, {"member": "acac", "note": "Its own record lists a doubt.", "r²SCAN+rVV10": -0.28, "HSE06-D3(BJ)": -0.17, "rev-vdW-DF2": -0.05, "RPBE": 0.71, "ωB97M-V": -0.29}, {"member": "iPr-amd", "note": "No saddle was found, and the barrier is unknown."}], "agreement": {"margin": 0.03, "all methods but RPBE": {"on_each_member's_sign": {"agree": 1, "disagree": 1}, "on_each_pair's_order": {"agree": 0, "disagree": 1}}, "all methods": {"on_each_member's_sign": {"agree": 0, "disagree": 2}, "on_each_pair's_order": {"agree": 0, "disagree": 1}}, "HSE06-D3(BJ) against r²SCAN+rVV10": {"on_each_member's_sign": {"agree": 2, "disagree": 0}, "on_each_pair's_order": {"agree": 1, "disagree": 0}, "mean_difference": 0.265, "mean_absolute_difference_as_percent_of_the_mean_size": 165.6, "mean_absolute_difference_in_changes_between_members_as_percent_of_their_mean_size": 96.9}, "rev-vdW-DF2 against r²SCAN+rVV10": {"on_each_member's_sign": {"agree": 1, "disagree": 1}, "on_each_pair's_order": {"agree": 0, "disagree": 1}, "mean_difference": 0.045, "mean_absolute_difference_as_percent_of_the_mean_size": 115.6, "mean_absolute_difference_in_changes_between_members_as_percent_of_their_mean_size": 115.6}, "ωB97M-V against r²SCAN+rVV10": {"on_each_member's_sign": {"agree": 2, "disagree": 0}, "on_each_pair's_order": {"agree": 1, "disagree": 0}, "mean_difference": 0.245, "mean_absolute_difference_as_percent_of_the_mean_size": 159.4, "mean_absolute_difference_in_changes_between_members_as_percent_of_their_mean_size": 159.4}, "RPBE against r²SCAN+rVV10": {"on_each_member's_sign": {"agree": 1, "disagree": 1}, "on_each_pair's_order": {"agree": 1, "disagree": 0}, "mean_difference": 0.875, "mean_absolute_difference_as_percent_of_the_mean_size": 546.9, "mean_absolute_difference_in_changes_between_members_as_percent_of_their_mean_size": 71.9}}}, {"quantity": "the adsorption energy, in eV", "methods_and_checks": ["Plane-wave PAW DFT on slabs in the DFT code, with no zero-point terms. A learned potential proposed the structures, r²SCAN+rVV10 converged them, and any other method is a single point on those. This sort of step missed our check against measurements. Against 4 measured apparent activation energies, of silanes with silica's OH and of water with Al–CH₃, with zero-point terms added, r²SCAN+rVV10 was off by 0.27 eV on average (31% of their mean size), and too low in 2. On the same structures the error was 0.26 eV (30%) in HSE06-D3(BJ), 0.28 eV (33%) in rev-vdW-DF2, 0.48 eV (56%) in RPBE. Of 5 differences over 0.3 eV between those cases, r²SCAN+rVV10 had the right sign in 3, and was off by 0.45 eV (55%) on average. One reference was measured in supercritical CO₂, and one is our slope through two measured rates. No barrier of a metal precursor, or on a nitride, was checked. As a rough test of energies, one molecule's ligand exchanges in r²SCAN+rVV10 released this share of a whole cycle's measured heat, which includes the film's condensation: 72% for Al₂O₃. RPBE has no dispersion term, so can put a state that dispersion binds, as it does a large adsorbed molecule, far too high. The methods' agreement is therefore also counted without it."], "members": [{"member": "Cp", "note": "Its own record lists a doubt. Its largest rise ends at a product far above its lowest.", "r²SCAN+rVV10": -0.93, "HSE06-D3(BJ)": -0.83, "rev-vdW-DF2": -0.71, "RPBE": -0.06, "ωB97M-V": -0.91}, {"member": "acac", "note": "Its own record lists a doubt.", "r²SCAN+rVV10": -1.31, "HSE06-D3(BJ)": -1.16, "rev-vdW-DF2": -1.12, "RPBE": -0.47, "ωB97M-V": -1.16}, {"member": "iPr-amd", "note": "Its own record lists a doubt. ", "r²SCAN+rVV10": -0.93, "HSE06-D3(BJ)": -0.64, "rev-vdW-DF2": -1.39, "RPBE": -0.21, "ωB97M-V": -0.69}], "agreement": {"margin": 0.03, "all methods but RPBE": {"on_each_member's_sign": {"agree": 3, "disagree": 0}, "on_each_pair's_order": {"agree": 1, "disagree": 2}}, "all methods": {"on_each_member's_sign": {"agree": 3, "disagree": 0}, "on_each_pair's_order": {"agree": 1, "disagree": 2}}, "HSE06-D3(BJ) against r²SCAN+rVV10": {"on_each_member's_sign": {"agree": 3, "disagree": 0}, "on_each_pair's_order": {"agree": 2, "disagree": 0, "too_close_to_tell": 1}, "mean_difference": 0.18, "mean_absolute_difference_as_percent_of_the_mean_size": 17.0, "mean_absolute_difference_in_changes_between_members_as_percent_of_their_mean_size": 50.0}, "rev-vdW-DF2 against r²SCAN+rVV10": {"on_each_member's_sign": {"agree": 3, "disagree": 0}, "on_each_pair's_order": {"agree": 1, "disagree": 1, "too_close_to_tell": 1}, "mean_difference": -0.0167, "mean_absolute_difference_as_percent_of_the_mean_size": 27.4, "mean_absolute_difference_in_changes_between_members_as_percent_of_their_mean_size": 178.9}, "ωB97M-V against r²SCAN+rVV10": {"on_each_member's_sign": {"agree": 3, "disagree": 0}, "on_each_pair's_order": {"agree": 2, "disagree": 0, "too_close_to_tell": 1}, "mean_difference": 0.137, "mean_absolute_difference_as_percent_of_the_mean_size": 12.9, "mean_absolute_difference_in_changes_between_members_as_percent_of_their_mean_size": 57.9}, "RPBE against r²SCAN+rVV10": {"on_each_member's_sign": {"agree": 3, "disagree": 0}, "on_each_pair's_order": {"agree": 2, "disagree": 0, "too_close_to_tell": 1}, "mean_difference": 0.81, "mean_absolute_difference_as_percent_of_the_mean_size": 76.7, "mean_absolute_difference_in_changes_between_members_as_percent_of_their_mean_size": 39.5}}}, {"quantity": "the reaction energy, in eV", "methods_and_checks": ["Plane-wave PAW DFT on slabs in the DFT code, with no zero-point terms. A learned potential proposed the structures, r²SCAN+rVV10 converged them, and any other method is a single point on those. This sort of step missed our check against measurements. Against 4 measured apparent activation energies, of silanes with silica's OH and of water with Al–CH₃, with zero-point terms added, r²SCAN+rVV10 was off by 0.27 eV on average (31% of their mean size), and too low in 2. On the same structures the error was 0.26 eV (30%) in HSE06-D3(BJ), 0.28 eV (33%) in rev-vdW-DF2, 0.48 eV (56%) in RPBE. Of 5 differences over 0.3 eV between those cases, r²SCAN+rVV10 had the right sign in 3, and was off by 0.45 eV (55%) on average. One reference was measured in supercritical CO₂, and one is our slope through two measured rates. No barrier of a metal precursor, or on a nitride, was checked. As a rough test of energies, one molecule's ligand exchanges in r²SCAN+rVV10 released this share of a whole cycle's measured heat, which includes the film's condensation: 72% for Al₂O₃. RPBE has no dispersion term, so can put a state that dispersion binds, as it does a large adsorbed molecule, far too high. The methods' agreement is therefore also counted without it."], "members": [{"member": "Cp", "note": "Its own record lists a doubt. Its largest rise ends at a product far above its lowest.", "r²SCAN+rVV10": 0.07, "HSE06-D3(BJ)": 0.03, "rev-vdW-DF2": 0.53, "RPBE": 0.46, "ωB97M-V": -0.08}, {"member": "acac", "note": "Its own record lists a doubt.", "r²SCAN+rVV10": 0.52, "HSE06-D3(BJ)": 0.55, "rev-vdW-DF2": 0.46, "RPBE": 0.18, "ωB97M-V": 0.55}, {"member": "iPr-amd", "note": "Its own record lists a doubt. ", "r²SCAN+rVV10": 0.04, "HSE06-D3(BJ)": 0.12, "rev-vdW-DF2": 0.1, "RPBE": -0.5, "ωB97M-V": 0.03}], "agreement": {"margin": 0.03, "all methods but RPBE": {"on_each_member's_sign": {"agree": 1, "disagree": 1, "too_close_to_tell": 1}, "on_each_pair's_order": {"agree": 1, "disagree": 2}}, "all methods": {"on_each_member's_sign": {"agree": 1, "disagree": 2}, "on_each_pair's_order": {"agree": 1, "disagree": 2}}, "HSE06-D3(BJ) against r²SCAN+rVV10": {"on_each_member's_sign": {"agree": 2, "disagree": 0, "too_close_to_tell": 1}, "on_each_pair's_order": {"agree": 2, "disagree": 0, "too_close_to_tell": 1}, "mean_difference": 0.0233, "mean_absolute_difference_as_percent_of_the_mean_size": 23.8, "mean_absolute_difference_in_changes_between_members_as_percent_of_their_mean_size": 25.0}, "rev-vdW-DF2 against r²SCAN+rVV10": {"on_each_member's_sign": {"agree": 3, "disagree": 0}, "on_each_pair's_order": {"agree": 1, "disagree": 1, "too_close_to_tell": 1}, "mean_difference": 0.153, "mean_absolute_difference_as_percent_of_the_mean_size": 92.1, "mean_absolute_difference_in_changes_between_members_as_percent_of_their_mean_size": 108.3}, "ωB97M-V against r²SCAN+rVV10": {"on_each_member's_sign": {"agree": 1, "disagree": 1, "too_close_to_tell": 1}, "on_each_pair's_order": {"agree": 2, "disagree": 0, "too_close_to_tell": 1}, "mean_difference": -0.0433, "mean_absolute_difference_as_percent_of_the_mean_size": 30.2, "mean_absolute_difference_in_changes_between_members_as_percent_of_their_mean_size": 37.5}, "RPBE against r²SCAN+rVV10": {"on_each_member's_sign": {"agree": 2, "disagree": 1}, "on_each_pair's_order": {"agree": 1, "disagree": 1, "too_close_to_tell": 1}, "mean_difference": -0.163, "mean_absolute_difference_as_percent_of_the_mean_size": 201.6, "mean_absolute_difference_in_changes_between_members_as_percent_of_their_mean_size": 193.8}}}]}